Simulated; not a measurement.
{"formula": "SrHfO3", "space_group": "Pnma", "property": "relaxed structure and ground state", "method": {"name": "PBE+D3", "program": "dft", "in_general": "The crystal is relaxed with density functional theory in a plane-wave PAW code, using PBE+D3, with spin. That is PBE, a GGA functional, with the D3(BJ) correction for dispersion forces. DFT starts from a learned potential's guess (PET-MAD or PET-OMat) where that lies near the starting structure, and from the starting structure too where the guess goes far. A few collinear magnetic orders are tried wherever a moment survives, and the relaxation keeps the starting symmetry unless such an order lowers it. All this is at 0 K, for perfectly ordered crystals, without zero-point energy, spin–orbit coupling or a Hubbard U."}, "structure": {"cell": {"a": 5.811, "b": 8.175, "c": 5.771}, "sites": [["Sr", "4c", 0.0288, 0.25, 0.4938], ["Hf", "4a", 0, 0, 0], ["O", "4c", 0.483, 0.25, 0.5731], ["O", "8d", 0.2154, 0.5384, 0.7152]], "relaxed_in": "PBE+D3", "starting_structure": "a calculated one from the Materials Project", "before_relaxation": {"space_group": "Pnma", "cell": {"a": 5.777, "b": 8.141, "c": 5.761}, "sites": [["Sr", "4c", 0.0244, 0.25, 0.4948], ["Hf", "4a", 0, 0, 0], ["O", "4c", 0.4866, 0.25, 0.5663], ["O", "8d", 0.2193, 0.5348, 0.7193]]}}, "values": {"volume_Å3_per_atom": 13.71, "density_g_per_cm3": 7.61, "formation_energy_eV_per_atom": -3.426, "band_gap_eV": 4.24, "least_direct_gap_eV": 4.24, "magnetic_order": "none"}, "notes_on_the_results": {"notes": ["Relaxed SrHfO₃: space group Pnma, 20 atoms in the primitive cell, 13.71 Å³ per atom, 7.61 g/cm³", "Neighbours: Sr has 10 O at 2.51 to 3.28 Å [2 more O at 3.42 Å]. Hf has 6 O at 2.09 Å [HfO₆ octahedron]. O1 has 2 Hf at 2.09 Å (156° apart) and 4 Sr (2 at 2.51 to 2.68 and 2 at 3.20 to 3.28 Å). O2 has 2 Hf at 2.09 Å (157° apart) and 3 Sr (1 at 2.54, 1 at 2.79 and 1 at 2.89 Å). The shortest Sr–Hf distance is 3.42 Å.", "Formation energy: −3.426 eV per atom, from fcc Sr (space group Fm-3m), hcp Hf (space group P6_3/mmc) and O₂ molecules.", "Magnetism: no moments survive from a start with parallel spins.", "Band gap (PBE+D3): 4.24 eV, direct, at Γ."]}, "run_times": {"this_calculation": ["PBE+D3 single point, 2 runs (20 atoms): 11 s (36 k-points, spin-polarised) and 17 s (150 k-points) on 4 vCPUs (AMD EPYC).", "PBE+D3 relaxation (20 atoms, 36 k-points, 5 steps): 10 s on 4 vCPUs (AMD EPYC).", "PBE+D3 single point with band energies (20 atoms, 36 k-points, bands at 72 k-points): 9 s on 16 vCPUs (Intel Xeon).", "PBE+D3 single point with band energies (20 atoms, 36 k-points, bands at 4 k-points): 8 s on 4 vCPUs (AMD EPYC).", "s-dftd3, D3 dispersion energies at several volumes (20 atoms): 2 s on 4 vCPUs (AMD EPYC).", "Together these used 5.6 vCPU-minutes."]}}